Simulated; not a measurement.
{"material": "amorphous Zr₂Al₂O₇", "defect": "interstitial Cl", "method": "These results are calculated by density functional theory, in the hybrid HSE06 unless a key names another functional. The film is modelled by 6 periodic cells, with no surface, which were chosen from 8 for a low energy and a wide gap. First the learned potential PET-MAD-S 1.6 quenched them from the melt at about 60 K/ps, with springs to keep hot anions from pairing. r²SCAN then aged each by keeping whichever of over 100 local disturbances lowered it, and r²SCAN+rVV10 relaxed it to zero stress. Plain r²SCAN then relaxed its atoms once more. Each site is a random hollow of a cell. The film only relaxes about the defect, and isn't melted or annealed with it, so an impurity that was there during growth may be bonded otherwise. The search can move the defect by a bond or more, and to another place at each charge. Our plane-wave PAW DFT code relaxed each charge at fixed volume and spin, first in r²SCAN (500 eV) from distorted starts and from the neighbouring charges' structures, and then in HSE06 (450 eV) from the best of those, at Γ. Spin–orbit coupling and zero-point motion are left out. Charged cells have Kumagai and Oba's correction, and vertical levels that of Gake et al., both in our own code, with the film's dielectric constants from perturbation theory in r²SCAN, at Γ in one to three of its cells.", "known_error": "In our tests, mostly on vacancies, H and main-group guests in oxides and nitrides, a site's thermodynamic level in HSE06 moved by 0.05 eV in VASP at the same structures (root mean square), by 0.2 in a cell four times as large, and by 0.2 with 60% more starts, which moved a mean of six sites by 0.1. Most hardly moved, and a few by 1 eV or more. Those starts moved HSE06's vertical levels by 0.4 eV, and formation energies in both HSE06 and r²SCAN by 0.2, apart from two sites in Si₃N₄. Where we compared them, HSE06's gaps of such cells lay from about 1.5 eV under measured ones (SiO₂ and AlN) to about 1 over (Nb₂O₅), so whether a level near an edge is in a real film's gap isn't settled.", "check_against_measurements": "In HSE06, eleven vertical levels in amorphous oxides were 0.9 eV from measured absorption, photoemission and detrapping energies (root mean square), which misses our bar of 0.6, though an absorption also has the attraction that these leave out. The error in a change was 1.2 eV, against 2.1 for predicting none. HSE06's thermodynamic levels in two silicate glasses failed against redox potentials in melts: under 80% of pairs were in order, and changes were worse than predicting none. A melt compensates each charge and these cells don't, and the errors follow the defect's charge, by about 1 eV for each unit.", "definitions": "A level is the Fermi level at which two relaxed charges are equal in energy, whatever barrier lies between them. A vertical level keeps the atoms of its first charge, and has no attraction between electron and hole. Each method's edges are its own highest filled and lowest empty levels of the same cell with nothing added. They can be tail states, and they and the film's own traps can lie on the miscoordinated atoms that a fast quench leaves. U is the level at which a charge gains an electron less that at which it loses one. It is given only at sites where every carrier is on or beside the defect, so its mean needn't be the difference of the mean levels. A carrier counts as spread if under about half of it lies in a sphere of 15 atoms' volume. So small a cell can't hold a shallow, hydrogen-like state. A state with no unpaired electron is spin-restricted. Each method has its own state of each charge, which is the lowest that it found, except that one with a spread carrier has to be 0.7 eV lower to count, and one with a carrier trapped elsewhere 0.5 eV. Charges that weren't tried can be lower, as the film itself can trap further carriers. A bond is any contact within 0.45 Å of the covalent radii's sum that no third atom bridges at over 80°. Formation energies have the Fermi level at the method's own valence edge, and exchange atoms with Cl₂ molecules. They leave out what the glass itself gained, where undoing the defect shows a gain. An atom's spin or share is that in its Voronoi cell.", "charges_tried": ["+1", "0", "−1"], "site": "3 of 6", "place_angstrom": [6.59, 1.47, 1.21], "the_host_cells_atoms_by_number_of_bonds_in_r2scan": {"Al": {"4": 6, "5": 11, "6": 3}, "O": {"2": 1, "3": 41, "4": 27, "5": 1}, "Zr": {"6": 5, "7": 9, "8": 6}}, "structure_before_relaxing_made_from_the_r2scan_host": {"lattice_angstrom": [[10.714, -0.112, -0.117], [-0.111, 10.955, 0.181], [-0.117, 0.184, 10.579]], "positions_angstrom": {"Al1": [8.22, 5.97, 4.53], "Al2": [-0.12, 9.54, 8.45], "Al3": [1.67, 11.92, 8.99], "Al4": [3.03, 5.37, 9.95], "Al5": [2.36, 6.04, 5.57], "Al6": [3.88, 1.42, 3.73], "Al7": [2.24, 8.37, 7.06], "Al8": [3.09, 9.42, 4.25], "Al9": [5.32, 5.04, 1.35], "Al10": [0.44, 10.5, 5.94], "Al11": [8.19, 6.18, 1.5], "Al12": [6.21, 10.92, 4.42], "Al13": [10.07, 7.25, 6.2], "Al14": [9.05, 4.87, 7.51], "Al15": [2.43, 8.72, 9.98], "Al16": [0.48, 9.7, 2.77], "Al17": [6.4, 0.67, 9.99], "Al18": [9.58, 0.92, 4.0], "Al19": [8.04, 8.99, 10.18], "Al20": [10.27, 1.46, 7.39], "O21": [3.46, 7.43, 6.14], "O22": [1.35, 4.75, 6.34], "O23": [5.18, 2.95, 7.46], "O24": [4.55, 4.38, 10.53], "O25": [7.58, 3.0, 1.59], "O26": [10.49, 10.19, 4.18], "O27": [0.03, 1.33, 9.42], "O28": [7.52, 8.66, 8.51], "O29": [3.18, 10.85, 3.2], "O30": [9.52, 5.05, 0.88], "O31": [9.71, 9.64, 9.77], "O32": [1.08, 7.31, 6.11], "O33": [3.54, 7.08, 9.63], "O34": [7.69, 10.77, 10.78], "O35": [8.66, 0.64, 7.5], "O36": [5.28, 4.23, 2.88], "O37": [8.04, 10.95, 4.48], "O38": [4.25, 8.09, 3.63], "O39": [9.62, 4.55, 9.16], "O40": [3.62, 9.01, 1.01], "O41": [9.45, 2.41, 0.06], "O42": [1.24, 5.3, 9.75], "O43": [9.86, 9.13, 6.68], "O44": [9.32, 5.28, 5.77], "O45": [4.66, 10.03, 5.07], "O46": [3.22, 2.28, 2.34], "O47": [9.79, 1.19, 2.27], "O48": [10.56, 1.17, 5.52], "O49": [6.85, 3.41, 5.56], "O50": [5.54, 9.14, 7.09], "O51": [0.85, 3.25, 1.36], "O52": [8.86, 7.26, 0.18], "O53": [2.43, 5.87, 3.78], "O54": [8.99, 2.66, 4.07], "O55": [9.31, 3.02, 7.04], "O56": [4.94, 0.8, 0.14], "O57": [1.74, 8.62, 3.27], "O58": [7.41, 7.53, 2.46], "O59": [2.77, 5.2, 1.28], "O60": [2.07, 10.51, 10.01], "O61": [8.18, 5.06, 3.06], "O62": [6.55, 6.13, 5.12], "O63": [6.73, 2.38, 9.48], "O64": [6.9, 5.35, 0.56], "O65": [1.14, 8.31, 8.6], "O66": [1.11, 2.54, 7.71], "O67": [3.78, 1.5, 5.49], "O68": [9.22, 7.45, 4.58], "O69": [6.28, -2.27, 10.36], "O70": [6.42, 0.61, 5.99], "O71": [7.17, 8.8, 5.33], "O72": [0.19, 4.42, 3.54], "O73": [3.35, 1.3, 7.99], "O74": [9.58, 9.36, 1.94], "O75": [1.88, 2.93, 4.71], "O76": [3.47, 9.21, 8.28], "O77": [1.38, 7.54, 0.54], "O78": [9.65, 6.64, 7.86], "O79": [4.77, 6.65, 1.66], "O80": [1.06, -0.05, 1.41], "O81": [2.39, 2.13, 10.19], "O82": [5.61, 6.62, 7.51], "O83": [6.43, 9.87, 2.97], "O84": [0.66, 10.96, 7.73], "O85": [7.36, 4.45, 8.02], "O86": [3.86, 4.81, 5.86], "O87": [3.2, 4.16, 8.53], "O88": [5.94, 11.2, 8.5], "O89": [2.13, 9.81, 5.86], "O90": [5.67, 1.46, 3.52], "Zr91": [3.04, 0.32, 0.98], "Zr92": [10.71, 3.5, 5.26], "Zr93": [9.77, 0.45, 11.0], "Zr94": [5.72, 4.83, 6.61], "Zr95": [4.5, 0.0, 6.83], "Zr96": [7.2, 2.18, 7.24], "Zr97": [2.76, 7.1, 2.16], "Zr98": [7.54, 9.91, 7.02], "Zr99": [5.23, 8.06, 8.8], "Zr100": [9.63, 3.32, 2.13], "Zr101": [2.14, 3.94, 2.8], "Zr102": [8.36, 9.04, 3.54], "Zr103": [10.45, 6.58, 9.86], "Zr104": [5.53, 8.5, 1.83], "Zr105": [5.37, 7.84, 5.46], "Zr106": [7.83, 4.01, 10.19], "Zr107": [4.36, 2.7, 9.4], "Zr108": [0.49, 3.38, 9.95], "Zr109": [6.79, 3.18, 3.46], "Zr110": [2.87, 3.12, 6.61], "Cl111": [6.59, 1.47, 1.21]}}, "gap_in_hse06_ev": 5.06, "gap_in_r2scan_ev": 3.94, "levels": [{"charges": "+1/0", "above_valence_edge_in_hse06_ev": 1.87, "below_conduction_edge_in_hse06_ev": 3.19, "above_valence_edge_in_r2scan_ev": 0.97}, {"charges": "0/−1", "above_valence_edge_in_hse06_ev": 0.94, "below_conduction_edge_in_hse06_ev": 4.13, "above_valence_edge_in_r2scan_ev": 0.3}, {"charges": "+1/−1", "above_valence_edge_in_hse06_ev": 1.4, "below_conduction_edge_in_hse06_ev": 3.66, "above_valence_edge_in_r2scan_ev": 0.64}], "vertical_levels": [{"from_charge": "+1", "to_charge": "0", "above_valence_edge_in_hse06_ev": 4.85, "below_conduction_edge_in_hse06_ev": 0.21}, {"from_charge": "0", "to_charge": "−1", "above_valence_edge_in_hse06_ev": 2.84, "below_conduction_edge_in_hse06_ev": 2.22}], "u_by_charge_in_hse06_ev": {"0": -0.94}, "gained_by_the_glass_itself_in_hse06_ev": 0.08, "gained_by_the_glass_itself_in_r2scan_ev": 0.05, "states_in_hse06": [{"charge": "+1", "unpaired_electrons": 0, "carriers": "on or beside the defect", "lowest_of_the_charges_tried_at_fermi_levels": "below 1.40 eV", "formation_energy_in_hse06_ev": 0.38, "formation_energy_in_r2scan_ev": 0.83, "correction_included_in_hse06_ev": 0.28, "bonds_of_the_added_Cl": "O at 1.65, Zr at 2.85 Å", "new_bonds_between_anions": ["O25–Cl111 at 1.65 Å"], "other_minima": [{"uncorrected_energy_over_this_in_hse06_ev": 0.12, "unpaired_electrons": 0}, {"uncorrected_energy_over_this_in_hse06_ev": 1.23, "unpaired_electrons": 2, "carriers": "some trapped elsewhere in the film"}], "unpaired_electrons_tried_in_either_method": [0, 2], "starts": {"HSE06": 3, "r²SCAN": 26}, "largest_force_ev_per_angstrom": 0.022, "relaxed_positions_of_atoms_that_moved_over_0.15_angstrom": {"Al1": [8.16, 6.0, 4.67], "Al2": [0.03, 9.44, 8.39], "Al4": [2.82, 5.55, 9.8], "Al5": [2.43, 5.88, 5.44], "Al6": [3.71, 1.58, 3.77], "Al7": [2.34, 8.24, 6.98], "Al9": [5.2, 4.98, 1.27], "Al11": [8.2, 6.21, 1.66], "Al14": [8.97, 4.92, 7.69], "Al17": [6.39, 0.31, 9.92], "O21": [3.59, 7.31, 6.06], "O22": [1.41, 4.48, 6.08], "O24": [5.3, 3.92, 10.56], "O25": [7.45, 2.81, 1.77], "O29": [3.05, 10.95, 3.24], "O30": [9.8, 5.41, 1.29], "O31": [9.89, 8.99, 9.68], "O32": [1.18, 7.1, 6.08], "O34": [7.98, 10.73, 10.44], "O39": [9.37, 4.75, 9.43], "O41": [9.34, 2.58, 0.21], "O42": [1.08, 5.38, 9.64], "O43": [10.02, 9.08, 6.63], "O44": [9.21, 5.14, 5.86], "O46": [3.32, 2.19, 2.06], "O47": [10.03, 1.42, 2.39], "O49": [6.77, 3.45, 5.72], "O50": [5.54, 8.95, 6.97], "O51": [0.86, 3.44, 1.24], "O52": [8.57, 7.23, 0.23], "O53": [2.5, 5.83, 3.6], "O55": [9.35, 3.04, 7.29], "O56": [4.91, 0.6, 0.02], "O58": [7.39, 7.55, 2.62], "O59": [3.21, 5.07, 1.01], "O61": [8.13, 5.01, 3.22], "O62": [6.5, 6.13, 5.34], "O63": [6.79, 2.1, 9.4], "O64": [7.0, 5.22, 0.83], "O65": [1.29, 8.25, 8.48], "O67": [3.61, 1.23, 5.58], "O69": [6.2, -1.79, 10.33], "O72": [0.42, 4.04, 3.67], "O74": [9.53, 9.51, 1.98], "O75": [2.74, 2.99, 4.38], "O79": [4.9, 6.72, 1.55], "O82": [5.65, 6.4, 8.1], "O85": [7.3, 4.31, 8.11], "O87": [3.34, 4.24, 8.72], "O88": [5.97, 11.0, 8.38], "O90": [5.55, 1.62, 3.71], "Zr92": [10.45, 3.51, 5.41], "Zr93": [9.74, 0.64, 11.17], "Zr94": [5.61, 4.87, 6.88], "Zr100": [9.71, 3.53, 2.22], "Zr101": [2.34, 3.88, 2.62], "Zr103": [10.3, 6.75, 10.01], "Zr105": [5.37, 7.9, 5.24], "Zr106": [7.48, 3.9, 10.18], "Zr108": [0.33, 3.49, 9.9], "Zr109": [6.63, 3.38, 3.74], "Zr110": [2.93, 2.97, 6.54], "Cl111": [7.33, 1.17, 1.68]}}, {"charge": "0", "unpaired_electrons": 1, "carriers": "on or beside the defect", "formation_energy_in_hse06_ev": 2.25, "formation_energy_in_r2scan_ev": 1.8, "bonds_of_the_added_Cl": "Al at 2.40, Zr at 2.72 Å", "atoms_with_most_spin": [{"atom": "O25", "spin": 0.52, "from_the_added_atom_angstrom": 2.2, "bonds": "Zr at 2.11, Zr at 2.18, Zr at 2.21 Å"}, {"atom": "Cl111", "spin": 0.38}], "other_minima": [{"uncorrected_energy_over_this_in_hse06_ev": 0.25, "unpaired_electrons": 1}], "unpaired_electrons_tried_in_either_method": [1], "starts": {"HSE06": 2, "r²SCAN": 22}, "largest_force_ev_per_angstrom": 0.013, "relaxed_positions_of_atoms_that_moved_over_0.15_angstrom": {"Al2": [0.08, 9.43, 8.38], "Al4": [2.84, 5.55, 9.78], "Al5": [2.47, 5.88, 5.41], "Al6": [3.71, 1.55, 3.76], "Al7": [2.36, 8.22, 6.95], "Al9": [5.21, 4.99, 1.24], "Al11": [8.21, 6.18, 1.66], "Al14": [8.99, 4.93, 7.66], "Al17": [6.45, 0.4, 9.92], "Al19": [8.14, 8.91, 10.08], "O21": [3.63, 7.32, 6.0], "O22": [1.44, 4.49, 6.06], "O24": [5.33, 3.89, 10.56], "O25": [7.58, 3.1, 1.72], "O28": [7.49, 8.5, 8.49], "O29": [3.03, 10.93, 3.22], "O30": [9.78, 5.33, 1.24], "O31": [9.91, 8.94, 9.64], "O32": [1.2, 7.08, 6.06], "O34": [8.04, 10.7, 10.21], "O35": [8.65, 0.65, 7.32], "O38": [4.14, 8.17, 3.51], "O39": [9.38, 4.73, 9.39], "O41": [9.37, 2.53, 0.14], "O42": [1.1, 5.36, 9.62], "O43": [10.06, 9.07, 6.62], "O44": [9.25, 5.15, 5.84], "O46": [3.32, 2.17, 2.04], "O47": [10.03, 1.38, 2.35], "O50": [5.55, 8.91, 6.95], "O51": [0.89, 3.41, 1.22], "O52": [8.69, 7.22, 0.28], "O53": [2.49, 5.82, 3.57], "O55": [9.36, 3.05, 7.25], "O56": [4.89, 0.63, -0.03], "O58": [7.42, 7.53, 2.63], "O59": [3.24, 5.04, 0.98], "O61": [8.13, 5.04, 3.21], "O62": [6.53, 6.2, 5.34], "O63": [6.78, 2.1, 9.27], "O64": [6.97, 5.33, 0.72], "O65": [1.32, 8.21, 8.46], "O67": [3.59, 1.22, 5.58], "O69": [6.34, -1.99, 10.42], "O71": [7.33, 8.8, 5.42], "O72": [0.44, 4.02, 3.64], "O74": [9.49, 9.52, 1.96], "O75": [2.77, 2.98, 4.36], "O82": [5.6, 6.4, 8.12], "O83": [6.35, 9.69, 3.23], "O87": [3.36, 4.25, 8.7], "O88": [5.88, 10.7, 8.53], "O90": [5.54, 1.57, 3.7], "Zr92": [10.49, 3.52, 5.37], "Zr93": [9.7, 0.62, 11.12], "Zr94": [5.63, 4.94, 6.83], "Zr95": [4.45, -0.16, 6.85], "Zr100": [9.72, 3.48, 2.18], "Zr101": [2.36, 3.87, 2.59], "Zr103": [10.32, 6.73, 9.97], "Zr105": [5.42, 7.99, 5.18], "Zr106": [7.49, 3.9, 10.21], "Zr108": [0.36, 3.47, 9.89], "Zr109": [6.66, 3.3, 3.61], "Zr110": [2.97, 2.97, 6.51], "Cl111": [7.32, 0.89, 1.52]}}, {"charge": "−1", "unpaired_electrons": 0, "lowest_of_the_charges_tried_at_fermi_levels": "above 1.40 eV", "formation_energy_in_hse06_ev": 3.19, "formation_energy_in_r2scan_ev": 2.1, "correction_included_in_hse06_ev": -0.07, "bonds_of_the_added_Cl": "Al at 2.24, Zr at 2.86, Zr at 3.07 Å", "other_minima": [{"uncorrected_energy_over_this_in_hse06_ev": 0.31, "unpaired_electrons": 0}], "unpaired_electrons_tried_in_either_method": [0], "starts": {"HSE06": 2, "r²SCAN": 16}, "largest_force_ev_per_angstrom": 0.009, "relaxed_positions_of_atoms_that_moved_over_0.15_angstrom": {"Al1": [8.18, 5.99, 4.68], "Al2": [0.12, 9.44, 8.39], "Al4": [2.83, 5.55, 9.78], "Al5": [2.48, 5.91, 5.39], "Al6": [3.7, 1.56, 3.76], "Al7": [2.37, 8.22, 6.92], "Al9": [5.2, 5.03, 1.23], "Al12": [6.12, 11.03, 4.52], "Al14": [8.98, 4.91, 7.68], "Al17": [6.43, 0.38, 9.93], "Al19": [8.13, 8.88, 10.08], "O21": [3.62, 7.35, 5.94], "O22": [1.45, 4.5, 6.03], "O24": [5.31, 3.9, 10.58], "O25": [7.62, 3.09, 1.72], "O28": [7.48, 8.43, 8.49], "O29": [3.02, 10.94, 3.22], "O30": [9.76, 5.29, 1.24], "O31": [9.91, 8.92, 9.62], "O32": [1.2, 7.07, 6.06], "O34": [8.07, 10.68, 10.06], "O35": [8.64, 0.68, 7.27], "O38": [4.1, 8.2, 3.49], "O39": [9.36, 4.7, 9.41], "O42": [1.09, 5.35, 9.64], "O43": [10.08, 9.05, 6.64], "O44": [9.25, 5.15, 5.85], "O46": [3.3, 2.17, 2.04], "O47": [9.92, 1.31, 2.33], "O50": [5.55, 8.93, 6.94], "O51": [0.87, 3.37, 1.22], "O52": [8.72, 7.21, 0.29], "O53": [2.48, 5.83, 3.56], "O55": [9.36, 3.05, 7.24], "O56": [4.82, 0.66, -0.08], "O59": [3.23, 5.07, 0.99], "O60": [1.97, 10.45, 9.91], "O61": [8.12, 5.08, 3.21], "O62": [6.53, 6.23, 5.33], "O63": [6.74, 2.09, 9.27], "O65": [1.33, 8.2, 8.45], "O67": [3.57, 1.24, 5.58], "O69": [6.36, -2.07, 10.42], "O71": [7.46, 8.76, 5.55], "O72": [0.42, 4.0, 3.62], "O75": [2.77, 3.0, 4.34], "O82": [5.57, 6.4, 8.08], "O83": [6.27, 9.46, 3.55], "O87": [3.33, 4.25, 8.7], "O88": [5.83, 10.62, 8.57], "O89": [2.05, 9.68, 5.8], "O90": [5.53, 1.56, 3.69], "Zr92": [10.49, 3.52, 5.36], "Zr93": [9.66, 0.56, 11.09], "Zr94": [5.65, 4.96, 6.79], "Zr95": [4.43, -0.15, 6.87], "Zr98": [7.46, 9.88, 7.18], "Zr101": [2.33, 3.88, 2.58], "Zr103": [10.32, 6.71, 9.97], "Zr105": [5.48, 8.06, 5.15], "Zr106": [7.46, 3.87, 10.3], "Zr108": [0.33, 3.44, 9.89], "Zr109": [6.68, 3.3, 3.5], "Zr110": [2.97, 3.0, 6.51], "Cl111": [7.1, 0.33, 1.52]}}]}